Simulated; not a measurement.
{"formula": "Ca3Au4Zn2", "space_group": "C2/m", "property": "optical response and colour of a metal", "method": {"name": "r²SCAN", "program": "dft", "known_error": "In our tests on 21 metals, its reflectance near 633 nm missed the measured one by 4 percentage points in the median, but by 19 to 28 in copper, TiN and AuAl₂, and in an earlier test by 38 in VN."}, "notes": ["The spectrum is that of independent particles, without local fields or spin–orbit coupling. The free electrons' damping isn't calculated, but taken as 0.1 eV. The transitions between bands are smeared by 0.1 eV, and their lifetimes, which would smooth peaks and dips, are left out.", "A reflectance is a flat surface's at normal incidence, and the colour is that of its mirror reflection in daylight. They and ε are means over polarisations. The film is free-standing and has that mean ε, and the sunlight is AM1.5G. The sphere is far smaller than the wavelength, and a value for a range is a mean over photon energy. The dip is the lowest clear local minimum from 390 to 750 nm, and its place is only rough.", "r²SCAN puts the filled d bands of Au too high, so any transitions from them begin too low, in a true metal by some tenths of an eV.", "The lowest plasmon is taken as the first energy at which ε₁ rises through zero with an ε₂ under 2, or under 5 if that zero is sharp. The strongest peak of energy loss can lie far higher. Over 8 eV ε₁ often grazes zero, so the plasmon can be many eV wide, and another zero could have counted. Its energy hasn't been tested against measurement."], "structure": {"cell": {"a": 10.801, "b": 4.531, "c": 8.741, "beta": 112.93}, "sites": [["Ca", "2a", 0, 0, 0], ["Ca", "4i", 0.359, 0, 0.3101], ["Au", "4i", 0.0876, 0, 0.4112], ["Au", "4i", 0.281, 0, 0.9264], ["Zn", "4i", 0.3393, 0, 0.6684]], "relaxed_in": "r²SCAN", "starting_structure": "a calculated one from the Open Quantum Materials Database"}, "values": {"unscreened_plasma_energy_of_free_electrons_eV": 4.93, "least_unscreened_plasma_energy_over_polarisations_eV": 3.95, "polarisation_of_plasmon_and_onset": "in the direction in which the crystal conducts best", "lowest_plasmon_eV": 10.96, "interband_onset_eV": null, "reflectance_percent": {"450 nm": 60, "550 nm": 59, "633 nm": 59, "650 nm": 59}, "permittivity_at_633_nm": {"ε1": -8.7, "ε2": 14}, "dip_in_reflectance": {"wavelength_nm": 500, "reflectance_percent": 56}, "interband_ε2": {"0.5 eV": 78, "0.75 eV": 40, "1 eV": 21, "1.25 eV": 15, "1.5 eV": 15, "2 eV": 13, "3 eV": 6.2, "5 eV": 5.3}, "plasmonic_quality_−ε1/ε2_at_633_nm": 0.64, "colour_CIELAB": {"L*": 81, "a*": 2, "b*": -1, "C*": 3}, "sunlight_absorbed_by_an_opaque_piece_percent": 33, "daylight_through_a_10_nm_film_percent": 36, "width_of_hyperbolic_range_eV": 0.0, "absorption_of_a_small_sphere_in_water_um2_per_um3": {"400 to 700 nm": 25, "700 to 1350 nm": 6.8}, "mean_interband_ε2_from_800_to_2500_nm": 29}, "ground_state": {"method": "r²SCAN", "program": "dft", "energy_above_hull_meV_per_atom": 2, "magnetic_order": "none"}, "notes_on_the_results": {"notes": ["The free electrons' plasma energy is 4.93 eV (5.8 along b, 4.9 at 27° from c and 4.0 at 50° from a). The plasmon is given for light polarised in the direction in which the crystal conducts best. That polarisation's ε₁ first rises through zero at 4.05 eV, but with an ε₂ of 3.4 that is too damped to count as a plasmon. With such a loss a zero counts only if its width is under a fifth of its energy, and this one's width is 1.23 eV. The lowest zero that is sharp, or has little loss, is the plasmon at 10.96 eV.", "Up to 8 eV, the mean ε₂ of the transitions between bands has a local peak of 5.5 at 4.8 eV. For light polarised in the direction in which the crystal conducts best, the ε₂ of the transitions between bands is already over 1 at 0.3 eV, the lowest energy that is looked at, so no onset is given. A clear window, in which it stays under 1 just above the plasmon, is looked for only where the plasmon lies under 5 eV.", "At 633 nm, by axis, ε is −13 + 17i at 24° from c, −12 + 16i along b and −1.2 + 7.5i at 47° from a. Depending on the polarisation, the reflectance runs from 41 to 69%, a contrast of 27 points by the unrounded values.", "Between 0.5 and 5 eV, a small sphere of it in water absorbs with its most prominent peak at 3.52 eV, where its cross-section for each volume is 90 μm² per μm³ and ε is −2.3 + 2.8i for the polarisation that absorbs most. The sphere's plasmon needs ε₁ near −3.5 and a small ε₂.", "From 4.27 eV to 5.70 eV, ε₁ is negative for one polarisation and positive for another, and that is the widest of several such stretches. But to count as hyperbolic it has to be larger in size than ε₂ in both, and no such range is 0.05 eV wide. Within that stretch it comes nearest at 4.88 eV, where ε is −0.60 + 4.9i at 25° from a and 0.65 + 5.2i at 48° from c."]}, "run_times": {"this_property": ["r²SCAN single point with independent-particle optics (9 atoms, 288 k-points, 138 bands, k·p interpolation between the k-points): 2.6 min on 4 vCPUs (AMD EPYC)."]}}